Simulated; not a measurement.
{"formula": "YNiAl3", "space_group": "Pnma", "property": "phonon-limited electrical resistivity", "method": {"name": "Harmonic phonons and their coupling to the electrons by linear response in r²SCAN, without spin–orbit coupling, and then the Boltzmann equation, whose result our own script scales to the converged plasma energy", "program": "dft", "known_error": "In our tests it gave 0.35 to 1.6 times the measured resistivities of 37 compounds, and typically 0.85 times."}, "notes": ["The mesh of phonons stands for a supercell 11 Å wide. The electrons' smearing of 0.4 eV, with which the phonons were calculated, can hide a weak charge-density wave. For the sums over the Fermi surface, the phonons and their coupling were interpolated onto a much denser mesh.", "The resistivity that is given without an axis is the inverse of the conductivity's mean over directions, the mean free path is a mean too, and the plasma energy a root mean square.", "In our tests on 20 superconductors, λ in r²SCAN was typically 1.5 times the value inferred from experiment."], "caution": "Some of these results are doubtful; see the notes after them.", "values": {"resistivity_300K_microohm_cm": 23, "resistivity_by_axis_300K_microohm_cm": {"a": 36, "b": 12, "c": 50}, "resistivity_rise_300K_percent_per_K": 0.38, "resistivity_77K_microohm_cm": 2.8, "resistivity_of_8nm_wire_along_best_of_three_axes_300K_microohm_cm": 21, "current_weighted_mean_free_path_300K_nm": 9.4, "drude_lifetime_300K_fs": 16, "electronic_thermal_conductivity_by_wiedemann_franz_300K_W_per_m_K": 32, "plasma_energy_eV": 3.6, "plasma_energy_by_axis_eV": {"a": 2.9, "b": 5.1, "c": 2.4}, "root_mean_square_fermi_speed_1e6_m_per_s": 0.5, "states_of_both_spins_at_fermi_level_per_eV_per_atom": 0.36, "electron_phonon_coupling_lambda": 0.26, "transport_electron_phonon_coupling": 0.27, "phonon_energy_below_which_half_of_the_transport_coupling_lies_meV": 22, "phonon_energy_below_which_half_of_the_resistivity_at_77K_lies_meV": 17}, "structure": {"cell": {"a": 8.12, "b": 4.029, "c": 10.602}, "sites": [["Y", "4c", 0.186, 0.25, 0.0082], ["Ni", "4c", 0.1068, 0.25, 0.3572], ["Al", "4c", 0.0544, 0.25, 0.5833], ["Al", "4c", 0.3565, 0.25, 0.7228], ["Al", "4c", 0.3847, 0.25, 0.2835]], "relaxed_in": "r²SCAN", "starting_structure": "a calculated one from the Materials Project"}, "ground_state": {"method": "r²SCAN", "program": "dft", "energy_above_hull_meV_per_atom": 0, "magnetic_order": "none"}, "notes_on_the_results": {"notes": ["In μΩ cm, the resistivity is 1207 times the transport coupling, λ_tr, over the square of the plasma energy in eV, times 0.93 for how fully 300 K excites the phonons, and times 1.00 for the rest: the current favours the states that scatter least, and the bands change within kT of the Fermi level. The rise with temperature and the value at 77 K are by Ziman's formula, which at 77 K lay 10 to 80% above the full Boltzmann equation in our tests.", "The wire is a square one along b, the best of three directions at right angles, whose walls scatter every electron diffusely. Wires in other directions may differ: in our two tests on cubic metals, they gave up to 7% more in NiAl, and about twice as much in ReO₃.", "The mean free path isn't scaled to the converged plasma energy, and its convergence with the mesh for the Fermi surface wasn't checked. With an eighth of the points on the mesh for the Fermi surface, the resistivity comes out within 1%, and the wire's differs by under 1%. The full mesh's density of states is within 3% of the converged one. The phonons' own mesh wasn't refined. At q = (0, 0, 0.5), q = (0, 0.5, 0.5), q = (0.5, 0, 0), q = (0.5, 0, 0.5), q = (0.5, 0.5, 0) and q = (0.5, 0.5, 0.5) in the reciprocal axes of the cell that is given, where a distortion would double the primitive cell, the phonons are merely interpolated, so an instability there could be missed."]}, "run_times": {"this_property": ["r²SCAN single point (20 atoms, 36 k-points): 11 s on 4 vCPUs (AMD EPYC).", "r²SCAN single point (20 atoms, 264 k-points): 9 s on 16 vCPUs (AMD EPYC).", "r²SCAN relaxation (20 atoms, 120 k-points, 2 steps): 10 s on 16 vCPUs (AMD EPYC).", "r²SCAN DFPT electron–phonon coupling with its ground state, Boltzmann resistivity and Eliashberg equations (20 atoms, 108 k-points, 4-point q-mesh, 2,048-point fine k- and q-mesh): 2.4 h on 60 vCPUs (Intel Xeon).", "Together these used 142 vCPU-hours."]}}